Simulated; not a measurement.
{"formula": "Rh7Sn3B2", "space_group": "Cmmm", "property": "optical response and colour of a metal", "method": {"name": "r²SCAN", "program": "dft", "known_error": "In our tests on 21 metals, its reflectance near 633 nm missed the measured one by 4 percentage points in the median, but by 19 to 28 in copper, TiN and AuAl₂, and in an earlier test by 38 in VN."}, "notes": ["The spectrum is that of independent particles, without local fields or spin–orbit coupling. The free electrons' damping isn't calculated, but taken as 0.1 eV. The transitions between bands are smeared by 0.1 eV, and their lifetimes, which would smooth peaks and dips, are left out.", "A reflectance is a flat surface's at normal incidence, and the colour is that of its mirror reflection in daylight. They and ε are means over polarisations. The film is free-standing and has that mean ε, and the sunlight is AM1.5G. The sphere is far smaller than the wavelength, and a value for a range is a mean over photon energy.", "The lowest plasmon is taken as the first energy at which ε₁ rises through zero with an ε₂ under 2, or under 5 if that zero is sharp. The strongest peak of energy loss can lie far higher. Over 8 eV ε₁ often grazes zero, so the plasmon can be many eV wide, and another zero could have counted. Its energy hasn't been tested against measurement."], "structure": {"cell": {"a": 4.107, "b": 20.554, "c": 4.097}, "sites": [["Rh", "2a", 0, 0, 0], ["Rh", "4i", 0, 0.2032, 0], ["Rh", "4i", 0, 0.398, 0], ["Rh", "4j", 0, 0.0938, 0.5], ["Sn", "2c", 0.5, 0, 0.5], ["Sn", "4j", 0, 0.3081, 0.5], ["B", "4i", 0, 0.1046, 0]], "relaxed_in": "r²SCAN", "starting_structure": "a calculated one from the Alexandria database"}, "values": {"unscreened_plasma_energy_of_free_electrons_eV": 2.16, "least_unscreened_plasma_energy_over_polarisations_eV": 1.48, "polarisation_of_plasmon_and_onset": "along c", "lowest_plasmon_eV": 15.17, "interband_onset_eV": null, "reflectance_percent": {"450 nm": 51, "550 nm": 56, "633 nm": 60, "650 nm": 61}, "permittivity_at_633_nm": {"ε1": -3.1, "ε2": 27}, "interband_ε2": {"0.5 eV": 34, "0.75 eV": 28, "1 eV": 37, "1.25 eV": 42, "1.5 eV": 41, "2 eV": 26, "3 eV": 11, "5 eV": 11}, "plasmonic_quality_−ε1/ε2_at_633_nm": 0.12, "colour_CIELAB": {"L*": 80, "a*": 2, "b*": 6, "C*": 6}, "sunlight_absorbed_by_an_opaque_piece_percent": 43, "daylight_through_a_10_nm_film_percent": 22, "width_of_hyperbolic_range_eV": 0.0, "absorption_of_a_small_sphere_in_water_um2_per_um3": {"400 to 700 nm": 16, "700 to 1350 nm": 3.1}, "mean_interband_ε2_from_800_to_2500_nm": 36}, "ground_state": {"method": "r²SCAN", "program": "dft", "energy_above_hull_meV_per_atom": 81, "magnetic_order": "none"}, "notes_on_the_results": {"notes": ["The free electrons' plasma energy is 2.16 eV (2.1 along a, 1.5 along b and 2.7 along c). The plasmon is given for light polarised along c, where the crystal conducts best. That polarisation's ε₁ first rises through zero at 0.33 eV, but with an ε₂ of 42 that is too damped to count as a plasmon. The lowest zero that is sharp, or has little loss, is the plasmon at 15.17 eV.", "Up to 8 eV, the mean ε₂ of the transitions between bands has local peaks of 42 at 1.4 eV and 11 at 5.1 eV. For light polarised along c, the ε₂ of the transitions between bands is already over 1 at 0.3 eV, the lowest energy that is looked at, so no onset is given. A clear window, in which it stays under 1 just above the plasmon, is looked for only where the plasmon lies under 5 eV.", "The absorption of a small sphere of it in water has no strong, clear peak between 0.5 and 5 eV, but rises to 37 μm² per μm³ by 5 eV. The sphere's plasmon needs ε₁ near −3.5 and a small ε₂.", "From 2.89 eV to 3.38 eV, ε₁ is negative for one polarisation and positive for another, and that is the widest of several such stretches. But to count as hyperbolic it has to be larger in size than ε₂ in both, and no such range is 0.05 eV wide. Within that stretch it comes nearest at 3.09 eV, where ε is 1.6 + 12i along a, −1.4 + 9.3i along b and −0.58 + 12i along c."]}, "run_times": {"this_property": ["r²SCAN single point with independent-particle optics (12 atoms, 432 k-points, 216-point k-mesh for the optics, 175 bands, k·p interpolation between the k-points): 4.7 min on 4 vCPUs (Intel Xeon)."]}}